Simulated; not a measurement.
{"formula": "Y5CuPb3", "space_group": "P6_3/mcm", "property": "orbital make-up of the electronic states", "method": {"name": "r²SCAN, with Löwdin's projections of the states", "program": "our DFT code", "known_error": "In our tests on 61 crystals, our DFT code and VASP agreed within 0.05 eV on a centre and 1 point on a share nine times in ten, but another choice of orbitals often changes a share by 10 to 60% of itself, and typically moves a centre by 0.1 eV, or by 0.3 for an early metal's d and 0.7 for a metal's p."}, "notes": ["Our DFT code projects the states on free atoms' orbitals, made orthogonal by Löwdin's method, and our own script averages over energy, so counts and shares are approximate.", "A shell's centre is the mean energy of the middle 80% of its filled states, over all its element's atoms, and its marks are the means around their 10% and 90% points. Its count includes its share of the bonds, so a formally empty shell has one too.", "Energies are from the Fermi level, and states are counted down to −12 eV, or −17 for Y 4d, Pb 6s and Pb 6p. A shell may have gaps between its marks, so its centre is a mean and needn't be a level. Weight in a distant band can pull a mark far out, and the centre too.", "Densities of states are of both spins, and are converged to about 5%, except beside narrow peaks and in dips. Those at the Fermi level are averaged over about 0.1 eV, so beside a steep edge they take in its tail.", "The rest of the states lies in shells that aren't named, such as most elements' outer s, or in no orbital, as between the atoms. Most metals' empty p shells aren't projected on, so their neighbours' counts and shares take in part of that weight.", "The d shell of Y is wide enough to take in part of the neighbours' states, so its weight in the filled states and at the Fermi level can be too high.", "These states are calculated without spin–orbit coupling, which would split Pb 6p."], "values": {"filled_shells": {"Y 4d": {"electrons_per_atom": 2.0, "centre_eV": -1.84, "lower_mark_eV": -5.8, "upper_mark_eV": -0.2}, "Cu 3d": {"electrons_per_atom": 9.7, "centre_eV": -3.34, "lower_mark_eV": -3.6, "upper_mark_eV": -2.8}, "Pb 6s": {"electrons_per_atom": 1.5, "centre_eV": -8.9, "lower_mark_eV": -9.5, "upper_mark_eV": -7.3}, "Pb 6p": {"electrons_per_atom": 3.2, "centre_eV": -2.12, "lower_mark_eV": -3.7, "upper_mark_eV": -1.0}}, "states_at_the_fermi_level_per_eV_per_atom": 0.67, "mean_states_per_eV_per_atom_in_ranges_from_the_fermi_level": {"−1.5 to 0 eV": 0.58, "−0.3 to 0 eV": 0.68, "0 to 0.3 eV": 0.79, "0 to 1.5 eV": 0.75}, "shares_at_the_fermi_level_percent": {"Y 4d": 83, "Pb 6p": 6, "Cu 3d": 1, "Pb 6s": 1, "the rest": 9}, "states_at_the_fermi_level_per_eV_per_atom_of_its_element": {"Y 4d": 1.0, "Cu 3d": 0.082, "Pb 6s": 0.012, "Pb 6p": 0.12}}, "structure": {"cell": {"a": 9.158, "c": 6.71}, "sites": [["Y", "4d", "1/3", "2/3", 0], ["Y", "6g", 0.2519, 0, 0.25], ["Cu", "2b", 0, 0, 0], ["Pb", "6g", 0.6102, 0, 0.25]], "relaxed_in": "r²SCAN", "starting_structure": "a calculated one from the Materials Project"}, "ground_state": {"method": "r²SCAN", "program": "our DFT code", "energy_above_hull_meV_per_atom": 22, "magnetic_order": "none"}, "notes_on_the_results": {"notes": ["Within 1.5 eV of the Fermi level the density of states, per eV and atom and averaged over about 0.1 eV, is highest (1.08) at +0.35 eV. It stays above half of that from −0.23 to +1.13 eV. Within 1.5 eV of the Fermi level it is lowest (0.11) at −0.45 eV."]}, "run_times": {"this_property": ["Our DFT code, r²SCAN single point with density of states (18 atoms, 150 k-points, 810-point k-mesh for the density of states): 38 s on 16 vCPUs (AMD EPYC)."]}}